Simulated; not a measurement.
{"step": "H2* → 2 H*", "covered_by": "P*, 6 in the cell, or 6.2 a nm²", "face": "CsCl-type RuSi(110)", "about": "Part of a network of reactions for the thermal atomic layer deposition of RuSi on itself. The slab was cut from the crystal at rev-vdW-DF2's lattice (a = 2.931 Å), and is 6.3 Å thick, with its lowest 50% of atoms held and Ru and Si outermost. In rev-vdW-DF2 it had the lowest surface energy of 8 endings of 5 low-index faces that aren't polar, each in its smallest cell, at chemical potentials midway between those of the film's equilibria with its two neighbouring solids. In rev-vdW-DF2's tests of this slab with Cl, CO and an adatom, a finer k-mesh than the energies' moved an energy of adsorption by up to 0.03 eV (1.5%), a wider cell (where the site was the same) by 0.02 eV (1.1%), and more held layers by 0.04 eV (2.2%), where the percentages are of those energies' mean size. The film is taken to be this form of the crystal, though it may grow in another, or be amorphous.", "method": "Plane-wave PAW DFT in our DFT code. rev-vdW-DF2 made the structures and vibrations, from starts that learned potentials proposed, and r²SCAN+rVV10, optB88-vdW and RPBE are single points on those structures. optB88-vdW is close kin to rev-vdW-DF2, so their agreement shows little. RPBE has no dispersion, so it binds large fragments too weakly, to the slab and to each other. A star marks what is adsorbed. Energies are electronic, with no zero-point energy unless they say so. PET-MAD ran with D3 dispersion. The slab is Ru32Si32, with its lowest 32 atoms held, in a cell of 0.97 nm² by 25 Å, with a dipole correction. Its k-mesh is 2×2 shifted for structures and 3×3 for energies, which are extrapolated from a Gaussian smearing of 0.2 eV. Each energy had a search for lower electronic states. rev-vdW-DF2's also tested for a magnet, and the other methods have spin only where it found one. In a bond or a structure the slab's atoms are marked (s) and the layer's (l), and z is from the slab's highest atom under the layer alone. Atoms count as bonded within 1.22 times the sum of their covalent radii plus 0.1 Å, and hollows of different stacking aren't told apart. Wavenumbers are with the slab held still, so by the reduced mass the stretch of a bond to one of its atoms is too low, by up to about half where that atom is much the lighter. The layer is held still too, so the stretch of a heavy atom's bond to one of its light atoms can be several times too low. The layer serves as the surface. Its atoms stay near their places in the lowest arrangement found in which all touch the slab, and none of the slab's moves by over about 1.8 Å. Each energy is taken against that layer alone. Whatever the equation names is added to the whole layer. Whether such a layer would form, or last at a process's temperature, isn't tested here. Each reactant and product is at its lowest found, in a cell of its own with the whole layer. But H2* was sought by landing the free molecule, so a lower form may lie behind a barrier. A path may pass through such a form, and the values still count from the given one.", "the_layer_alone_in_rev-vdW-DF2": {"copies_by_their_bonds": {"P to 2 Ru and 1 Si": 6}, "contacts_of_bonding_length_between_copies": {"P–P": 3}}, "search": "The learned potential PET-MAD began 18 scans and 40 guesses with the bonds half made, and refined the lowest. DFT tried 2 of its lowest paths, and a lower one may exist. Moves between sites are taken to be faster than the step.", "known_errors": ["Against 15 barriers of small molecules on Ru, Rh, Ir and NiAl, derived from measurements (three are those of functionals that match molecular beams, one of them RPBE), the mean absolute error was 0.41 eV (46% of the mean size) in rev-vdW-DF2, 0.50 (55%) in r²SCAN+rVV10, 0.35 (39%) in optB88-vdW and 0.16 (18%) in RPBE. On average rev-vdW-DF2 put the 7 from the gas 0.56 eV (77%) too low, the 5 splittings on the surface 0.29 eV (31%) too low and the 3 recombinations 0.28 eV (22%) too high. In rev-vdW-DF2, 29 differences between them of over 0.2 eV (0.87 on average) were 58% off, and 86% had the right sign. So rev-vdW-DF2 missed our pass mark (0.2 eV and 25%, with differences under 50% off and 85% right in sign). RPBE met it. Trends between faces are barely tested. No measured case had a halogen, a precursor or a large ligand, or was on Mo or a silicide.", "That check is of clean faces. Among spectators only two values were checked, water's binding among O on Ru and CO's barrier to burning among O on Rh (with 0.44 of a layer, against the measured 0.5), and the mean absolute error was 0.18 eV (20% of the mean size) in rev-vdW-DF2, 0.33 (37%) in r²SCAN+rVV10, 0.18 (21%) in optB88-vdW and 0.27 (30%) in RPBE. These are too few for a pass.", "A lower arrangement may exist. A fragment that is no step's reactant has seldom had such a start.", "Of 161 random states and tops on covered faces, a search twice as long from another seed found one lower by over 0.1 eV for 29 (18%), by 1.12 eV at most, and only a higher one for 25. It found one for 1 of the 2 that had none.", "In 14 random cases with no spin in the narrower cells, VASP's r²SCAN+rVV10 gave the saddles' heights over their two ends within 0.008 eV of this program's on average (1.0% of their mean size), and 0.04 eV at worst."], "outcome": "The top is a saddle that was converged on DFT's forces, with a negative curvature along its mode. DFT relaxations from its two sides gave the structures before and after it. Those could stop at 0.05 eV/Å, so either may be a shelf and no true minimum.", "top_above_the_reactants_eV": {"covered": {"rev-vdW-DF2": 0.71, "r²SCAN+rVV10": 0.67, "optB88-vdW": 0.77, "RPBE": 0.82, "range": "0.15 eV, 20% of their mean size (0.10 eV without RPBE)"}, "clean": {"rev-vdW-DF2": 0.09, "r²SCAN+rVV10": 0.09, "optB88-vdW": 0.12, "RPBE": 0.1}}, "top_above_the_free_molecule_eV": {"covered": {"rev-vdW-DF2": 0.62, "r²SCAN+rVV10": 0.59, "optB88-vdW": 0.67, "RPBE": 0.86, "range": "0.27 eV, 39% of their mean size (0.08 eV without RPBE)", "signs": "agree"}, "clean": {"rev-vdW-DF2": -0.25, "r²SCAN+rVV10": -0.39, "optB88-vdW": -0.14, "RPBE": -0.03}}, "top_above_the_products_eV": {"covered": {"rev-vdW-DF2": 0.75, "r²SCAN+rVV10": 0.79, "optB88-vdW": 0.69, "RPBE": 0.71, "range": "0.10 eV, 14% of their mean size (0.10 eV without RPBE)"}, "clean": {"rev-vdW-DF2": 0.2, "r²SCAN+rVV10": 0.17, "optB88-vdW": 0.24, "RPBE": 0.16}}, "reaction_energy_eV": {"covered": {"rev-vdW-DF2": -0.04, "r²SCAN+rVV10": -0.12, "optB88-vdW": 0.07, "RPBE": 0.11, "range": "0.23 eV, of values near zero (0.19 eV without RPBE)", "signs": "differ"}, "clean": {"rev-vdW-DF2": -0.1, "r²SCAN+rVV10": -0.07, "optB88-vdW": -0.12, "RPBE": -0.05}}, "rise_of_the_top_from_the_clean_face_eV": {"rev-vdW-DF2": 0.88, "r²SCAN+rVV10": 0.98, "optB88-vdW": 0.81, "RPBE": 0.89, "range": "0.17 eV, 19% of their mean size (0.17 eV without RPBE)", "signs": "agree"}, "rates": {"about": "By transition-state theory, at kT/h over the highest in free energy of the top and the two sides, with no tunnelling, diffusion or count of equivalent paths. Where two fragments meet, a constant is per site, and is to be multiplied by both coverages. The adsorbate's atoms vibrate harmonically on a rigid slab, with imaginary modes and those under 50 cm⁻¹ raised to that, which understates the entropy of what is loosely bound. They leave out the layer's own vibrations and the entropy of its arrangements.", "°C": [200, 300, 400], "forward": {"rev-vdW-DF2_zero_point_change_to_the_top_eV": 0.03, "rev-vdW-DF2_prefactor_over_the_top_at_300_°C_per_s": "1.2e+11", "log10_rate_constant_per_s": {"rev-vdW-DF2": [3.3, 4.6, 5.5], "r²SCAN+rVV10": [3.7, 4.9, 5.8], "optB88-vdW": [2.7, 4.1, 5.1], "RPBE": [2.1, 3.6, 4.7], "range": [1.6, 1.3, 1.1], "range_without_RPBE": [1.0, 0.8, 0.7]}}, "backward": {"rev-vdW-DF2_zero_point_change_to_the_top_eV": -0.02, "rev-vdW-DF2_prefactor_over_the_top_at_300_°C_per_s": "2.2e+13", "log10_rate_constant_per_s": {"rev-vdW-DF2": [5.5, 6.9, 7.9], "r²SCAN+rVV10": [5.0, 6.5, 7.6], "optB88-vdW": [6.1, 7.4, 8.4], "RPBE": [5.9, 7.2, 8.2], "range": [1.1, 0.9, 0.8], "range_without_RPBE": [1.1, 0.9, 0.8]}}, "from_the_gas": {"about": "Of an ideal gas that is trapped at every collision, and then either leaves or takes this step, on 15 sites a nm².", "collisions_per_site_and_s_at_10_Pa": [57000.0, 52000.0, 48000.0], "log10_chance_per_collision": {"rev-vdW-DF2": [-8.3, -7.0, -6.1], "r²SCAN+rVV10": [-7.9, -6.7, -5.8], "optB88-vdW": [-8.8, -7.4, -6.4], "RPBE": [-10.9, -9.1, -7.9], "range": [3.0, 2.4, 2.1], "range_without_RPBE": [0.9, 0.7, 0.6]}}}, "in_rev-vdW-DF2": {"apart": {"H2*": "no bond to the slab", "H*": "H to 1 Ru"}, "along_the_path": {"before": {"eV_against_the_top_on_the_structures_mesh": -0.77, "parting_H1–H2_Å": 0.75, "bonded": "no bond to the slab"}, "top": {"eV_against_the_top_on_the_structures_mesh": 0.0, "parting_H1–H2_Å": 0.79, "bonded": "no bond to the slab"}, "after": {"eV_against_the_top_on_the_structures_mesh": -0.38, "parting_H1–H2_Å": 1.8, "bonded": "H to 1 Ru (×2)"}}, "at_the_top": {"bonds_to_the_slab_Å": "none, and the nearest contact is 2.09 Å", "own_bonds_Å": {"H1–H2": 0.79}, "bader_charge_e": 0.0, "bader_charges_e": {"H1": 0.01, "H2": -0.01}, "work_function_eV": {"the_layer_alone": 5.25, "with_it": 5.04}, "wavenumbers_cm-1": "521i 168 302 539 753 3579", "structure_Å": "H1 0.00 0.00 1.87; H2 -0.65 -0.41 2.06"}}, "notes": ["H2* is bound differently on the clean face (H to 1 Ru (×2)), so the two faces' values are of unlike states.", "The two faces' tops are bound in unlike ways, so their difference includes a change of path."], "run_times": ["a search for a fragment's layers with the learned potential PET-MAD (84 atoms): 1,433 s on 16 vCPUs (AMD EPYC).", "anneals by molecular dynamics, and relaxations with a learned potential, and not DFT (70 atoms): 105 s on one shared H100.", "relaxations with a learned potential, and not DFT (70 atoms): 1 s on one shared H100.", "rev-vdW-DF2 relaxation of a slab in our DFT code, 5 runs (70 atoms): 43 to 61 s each on 16 vCPUs (AMD EPYC, Intel Xeon).", "rev-vdW-DF2 single point on a slab in our DFT code, with a search for lower electronic states, 4 runs (70 to 72 atoms): 13 to 330 s each on 16 vCPUs (AMD EPYC, Intel Xeon).", "a search for a fragment's poses with the learned potential PET-MAD (72 atoms): 97 s on 16 vCPUs (AMD EPYC).", "a search for a step's saddles with the learned potential PET-MAD (72 atoms): 1,143 s on 16 vCPUs (Intel Xeon).", "rev-vdW-DF2 search for a saddle and its ends in our DFT code, with the learned potential PET-MAD choosing the steps (72 atoms): 1,264 s on 16 vCPUs (Intel Xeon).", "r²SCAN+rVV10 single point on a slab in our DFT code, with a search for lower electronic states, 2 runs (70 to 72 atoms): 156 to 259 s each on 16 vCPUs (Intel Xeon).", "optB88-vdW single point on a slab in our DFT code, with a search for lower electronic states, 2 runs (70 to 72 atoms): 28 to 33 s each on 16 vCPUs (AMD EPYC, Intel Xeon).", "RPBE single point on a slab in our DFT code, with a search for lower electronic states, 2 runs (70 to 72 atoms): 27 to 69 s each on 16 vCPUs (Intel Xeon).", "rev-vdW-DF2 force constants of an adsorbate by finite differences in our DFT code (72 atoms): 292 s on 16 vCPUs (Intel Xeon)."]}